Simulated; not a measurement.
{"formula": "BaAu2Br8", "space_group": "I422", "property": "spin–orbit splittings at the band edges", "method": {"name": "r²SCAN with spin–orbit coupling", "program": "dft", "known_error": "In our tests on 11 semiconductors with no atom heavier than tellurium, r²SCAN's split-off energies were typically 5% under the measured ones (in Carrier and Wei, arXiv:cond-mat/0403409), while its gaps are usually too narrow, and its spin splittings have had only one test against measurement (Sakano et al., arXiv:1205.3005)."}, "notes": ["The bands, and so the gap, were made self-consistent with spin–orbit coupling, with no atom moved.", "Coordinates of k are in the reciprocal axes of the conventional cell."], "caution": "Some of these results are doubtful; see the notes after them.", "values": {"r²SCAN_gap_without_the_coupling_eV": 0.98, "r²SCAN_gap_with_the_coupling_eV": 0.88, "valence_top_at": "near k = (0, 0, 0.92)", "conduction_bottom_at": "zone-boundary point k = (0.5, 0.5, 0)", "valence_spin_splitting_meV": 10, "valence_spin_splitting_coefficient_α_eV_Å": 0.13, "conduction_spin_splitting_meV": 0, "conduction_spin_splitting_coefficient_α_eV_Å": "under 0.05"}, "structure": {"cell": {"a": 7.421, "c": 13.146}, "sites": [["Ba", "2a", 0, 0, 0], ["Au", "4d", 0, 0.5, 0.25], ["Br", "16k", 0.1549, 0.3185, 0.6208]], "relaxed_in": "r²SCAN+rVV10", "starting_structure": "a calculated one from the Alexandria database"}, "ground_state": {"method": "r²SCAN+rVV10", "program": "dft", "energy_above_hull_meV_per_atom": 25, "magnetic_order": "none"}, "notes_on_the_results": {"notes": ["r²SCAN's gap with the coupling, 0.88 eV, is well under HSE06's with spin–orbit coupling, 1.60, which can make the spin splittings many times too large.", "Without the coupling, neither edge is a threefold level that lies clear of the other bands, so no split-off energy is given.", "Spins at the valence edge: the band's two branches lie 10 meV apart. The edge lies 0.040 Å⁻¹ from the zone-boundary point k = (0, 0, 1), where time reversal makes them meet, and 1.6 meV higher than the band there. Near that point they part by 2αk, with a linear coefficient α of 0.13 eV Å along [0 0 1] and next to nothing across it. The spins keep mostly to one axis, along [0 0 1]. Their component along it makes up 100% of their squared length, with each direction of k weighted by its splitting squared. Rashba's pattern makes up 0% of the spins' squared length, with the same weights.", "Spins at the conduction edge: the band's two branches lie within 1 meV of each other. Near the zone-boundary point k = (0.5, 0.5, 0) they have no splitting that is linear in k, or one with a coefficient under 0.05 eV Å. The fit gives about 0.021, which is too small to be resolved here.", "The remaining notes are on the crystal's structure and ground state.", "In our tests on compounds of Rh, Ir, Pd, Pt or Au with oxygen or a halogen, so narrow a gap in r²SCAN+rVV10 was typically 45 to 65% narrower than HSE06's, which may itself be too wide."]}, "run_times": {"this_property": ["r²SCAN single point, 2 runs (11 atoms): 11 s (3×3×3 k-mesh) and 22 s (5×5×5 k-mesh) on 4 vCPUs (Intel Xeon).", "r²SCAN single point with band energies, 2 runs (11 atoms, 3×3×3 k-mesh): 21 s (bands at 7 k-points) and 27 s (bands at 30 k-points) on 4 vCPUs (Intel Xeon).", "r²SCAN+SOC single point with band energies (11 atoms, 3×3×3 k-mesh, with a search for the band edges over many further k-points): 44 s on 16 vCPUs (Intel Xeon).", "Together these used 17 vCPU-minutes."]}}